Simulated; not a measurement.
{"formula": "Ba2Fe2AlF11", "space_group": "P3_2", "property": "Bader charges", "method": {"name": "r²SCAN+U (U = 2.5 eV on Fe), with Bader's analysis of the density", "program": "our DFT code", "known_error": "In our tests on over 100 crystals, our DFT code's and VASP's mean charges of an element differed by 0.01 e in the median, and by about 0.3 e at most, in perchlorates, where our DFT code's match a calculation with all the electrons."}, "notes": ["Sites are numbered by element in the order of the structure's list, and are given only where an element's atoms differ by 0.05 e or more.", "A Bader charge is not an oxidation state: in a salt it's usually smaller, and in an alloy it also counts how the atoms share the space.", "Our own script averages the atoms' charges, and gives any maximum of the density on a bond between two like atoms of a non-metal or metalloid to those atoms.", "The remaining notes are on the crystal's structure and ground state.", "In our tests on five chlorides and bromides, the gap in r²SCAN with a U was up to 1.5 eV too narrow. We have tested no fluoride, whose gap may be several eV too narrow.", "r²SCAN+U can choose the wrong magnetic order, or give one to a crystal that really has none."], "caution": "The crystal's structure or ground state is in some doubt; see the notes after the results.", "values": {"mean_charges_e": {"Ba": 1.77, "Fe": 1.58, "Al": 2.63, "F": -0.85}, "charges_of_unlike_sites_e": {"F1": -0.82, "F2": -0.81, "F3": -0.87, "F4": -0.82, "F5": -0.83, "F6": -0.82, "F7": -0.88, "F8": -0.88, "F9": -0.88, "F10": -0.87, "F11": -0.86}, "mean_basin_volumes_Å3": {"Ba": 23.7, "Fe": 10.0, "Al": 3.0, "F": 13.7}}, "structure": {"cell": {"a": 7.352, "c": 14.194}, "sites": [["Ba", "3a", 0.0085, 0.1377, 0], ["Ba", "3a", 0.1602, 0.5105, 0.5326], ["Fe", "3a", 0.0204, 0.6798, 0.1165], ["Fe", "3a", 0.439, 0.1385, 0.6095], ["Al", "3a", 0.4995, 0.1729, 0.1276], ["F", "3a", 0.0069, 0.7534, 0.9761], ["F", "3a", 0.0071, 0.6076, 0.2571], ["F", "3a", 0.0908, 0.421, 0.841], ["F", "3a", 0.1383, 0.0453, 0.8213], ["F", "3a", 0.1544, 0.3626, 0.3111], ["F", "3a", 0.1539, 0.5191, 0.0795], ["F", "3a", 0.296, 0.2385, 0.1409], ["F", "3a", 0.4118, 0.0711, 0.0152], ["F", "3a", 0.4131, 0.2709, 0.4639], ["F", "3a", 0.5498, 0.225, 0.7554], ["F", "3a", 0.5635, 0.2524, 0.2501]], "relaxed_in": "r²SCAN+U (U = 2.5 eV on Fe)", "starting_structure": "a calculated one from the Materials Project"}, "ground_state": {"method": "r²SCAN+U", "program": "our DFT code", "energy_above_hull_meV_per_atom": 27, "magnetic_order": "ferrimagnetic", "kind_of_order_is_decided_in_this_method": false}, "notes_on_the_results": {"notes": ["The remaining notes are on the crystal's structure and ground state.", "The magnetic order is undecided, since the lowest states are too close to rank with confidence.", "The gap depends on the order: in r²SCAN+U and on the same k-points, another state, with opposed spins and no net moment, has a gap that is 0.09 eV wider."]}, "run_times": {"this_property": ["Our DFT code, r²SCAN+U single point with Bader charges (48 atoms, 72 k-points, spin-polarised): 14 min on 16 vCPUs (Intel Xeon)."]}}